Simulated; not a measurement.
{"film": "amorphous In–Ga–Zn oxide (In:Ga:Zn = 1:2:1)", "defect": "one added H", "method": "Plane-wave PAW DFT in VASP 6.6.1, with the potentials In_d, Ga_d_GW, Zn, O and H, at 450 eV, in a periodic amorphous cell of about 72 metal atoms, made self-consistent at the one k-point (¼, ¼, ¼). Each run begins with a rough one in PBEsol, which in a charged cell gives a BRMIX warning, as it starts from neutral atoms. Every run is a single point at a structure that r²SCAN relaxed in our DFT code, in a cell that a learned potential had quenched. A defect's structure is a minimum from a search about one site. It needn't be the lowest there, nor its charge the stable one. The cell has one defect for about 100 O, and a uniform background cancels any charge. Its O are matched to the perfect film's by the least movement, which also names any vacant site, and a distance from the defect is from the nearest of that site and its H. r²SCAN and LAK are meta-GGAs, and HSE06 is a screened hybrid. A quadrupole coupling, as NMR sees it, is C_Q = eQV_zz/h, where V_zz is the largest principal value in size of the electric field gradient at the nucleus, with the atoms at rest and no spin. η is that tensor's asymmetry, from 0 to 1, and near 1 the sign of C_Q means little. Q is 2.85783 for ²H, −25.58 for ¹⁷O, 772 for ¹¹⁵In, 107 for ⁷¹Ga and 122 for ⁶⁷Zn, in mb (Pyykkö, Mol. Phys. 116, 1328, 2018), the last good to 8%. The cores are frozen, so their polarisation is left out. The atoms described are any H, any hydroxyl's O, the nearest metal to any H on metal and, where electrons are trapped, the nearby metal or pair of metals whose spheres gain most s electrons in r²SCAN. Beside an H, those must also match the metals that hold the electrons in our DFT code. If that leaves no O or no metal, the most changed one is added, which is that within 4 Å whose 1s level the defect moves most, up or down. In, Ga and Zn count as bonded to O within 2.65, 2.35 and 2.5 Å, and to H within 2.45, 2.2 and 2.25, and H to O within 1.3.", "film's_making": "The film is modelled by 8 cubic, periodic and stoichiometric cells of 171 atoms, with no surface and no hydrogen of their own. A learned potential cooled each from a melt, at 10 K/ps from 1,900 to 700 K, at no pressure. r²SCAN relaxed the cells to zero pressure, though a cube keeps a shear stress of about 1 GPa, and aged them: it put a vacancy (neutral, and +2) or a proton at each O, or a hydride beside each metal atom, relaxed, undid that and relaxed again, and kept any form that was over 0.04 eV lower with no O–O or metal–metal bond. A wider search can still find lower ones. A sputtered or ALD film isn't made so, and its structure may differ.", "known_errors": "Against PySCF's r²SCAN with all electrons in 11 small molecules, the gradients at In, Ga and Zn were on average 10 to 12% too small with the usual potentials, and 2 to 4% with semicore ones, which free the next s and p shells. With either they were about 4% too small at O, and 3% too large at H. In four cells of amorphous InGaZnO₄, semicore potentials raised In's by 10%, Ga's by 9% and Zn's by 4%. No value here is corrected for that. In five defects' cells with the usual potentials, a cutoff of 600 eV or four k-points moved an element's in r²SCAN by under 1% on average. No larger cell was tried, and no second code has repeated a film.", "lab_check": "Against seven measured couplings of Zn, Ga and O in crystalline oxides and hydroxides, r²SCAN's median miss was 20%, which misses our bar of 15%, LAK's 20% and HSE06's 18%. r²SCAN's were 20 to 26% too small at three Ga, 43% at the one Zn, and up to 17% too large at three O. With semicore potentials, which we tried afterwards, its median miss was 18%. We found none at In or H, or in a film.", "series": "Quadrupole couplings: added H atoms in amorphous In–Ga–Zn oxide (In:Ga:Zn = 1:2:1)", "cell": {"name": "cell 6, site 138", "atoms_with_no_defect": "In18 Ga36 Zn18 O99", "side_Å": 13.02, "film's_density_g/cm³": 5.66}, "charge": "−1", "hydrogen_is": "H on metal", "atoms_within_4_Å_of_the_defect_or_described_below,_by_their_numbers_in_this_cell,_xyz_in_Å": "H 171: 0.00 0.00 0.00; Ga 29: -0.92 -1.24 -0.40; In 8: 0.37 1.97 0.57; O 93: -1.65 -0.01 -1.88; O 100: -0.20 1.07 2.30; O 126: 0.08 -2.58 0.54; O 164: 2.56 -0.90 0.36; O 163: 1.94 1.92 -0.82; Zn 58: 1.47 -1.78 1.68; O 138: 1.01 -1.89 -2.13; O 148: -0.95 2.72 -0.95; O 109: -2.53 -1.60 0.55; Zn 56: -0.36 0.78 -3.33; Zn 65: 3.32 0.89 0.21; Ga 51: 2.65 -1.96 -1.12; Ga 27: 1.42 0.63 3.22; O 115: 2.45 1.77 1.92; O 129: -1.52 -2.67 -1.85; O 133: 0.67 -1.19 3.39; In 5: -2.64 1.98 -1.92; Ga 20: -3.40 -0.54 1.82; Ga 30: -2.13 -1.38 -3.06", "about_this_form": ["This form came from a search for H on metal, which usually isn't the lowest at this charge: in r²SCAN a hydroxyl beside a metal–metal bond is often lower.", "The film doesn't go back once this defect is undone, so its changes include a lasting rearrangement."], "nuclei": [{"nucleus": "²H of atom 171", "is": "an H on metal", "neighbours_(and_how_many_O_each_metal_has)": "Ga at 1.60 Å (4 O), In at 2.08 Å (5 O); nearest O at 2.51 and 2.54 Å", "C_Q_MHz": {"r²SCAN": 0.089, "LAK": 0.093, "HSE06": 0.091}, "η": {"r²SCAN": 0.07, "LAK": 0.07, "HSE06": 0.07}}, {"nucleus": "¹⁷O of atom 129", "is": "the most changed O within 4 Å", "neighbours_(and_how_many_O_each_metal_has)": "Ga at 1.88 Å (4 O), Ga at 1.99 Å (4 O), Zn at 2.11 Å (4 O), Ga at 2.12 Å (4 O)", "from_the_defect_Å": 3.59, "in_the_perfect_film": "Ga at 1.83 Å (4 O), Ga at 1.92 Å (4 O), Zn at 2.03 Å (4 O)", "moved_from_there_Å": 0.29, "in_the_perfect_film_in_r²SCAN": {"C_Q_MHz": 4.57, "η": 0.33}, "C_Q_MHz": {"r²SCAN": 2.61, "LAK": 2.47, "HSE06": 2.68}, "η": {"r²SCAN": 0.6, "LAK": 0.62, "HSE06": 0.59}}, {"nucleus": "⁷¹Ga of atom 29", "is": "the nearest metal to an H on metal", "neighbours": "O at 1.90, 1.92, 2.06 and 2.12 Å; H at 1.60 Å; nearest metal Zn at 2.86 Å", "from_the_defect_Å": 1.6, "in_the_perfect_film": "O at 1.81, 1.87, 1.89 and 1.94 Å; nearest metal Zn at 2.98 Å", "moved_from_there_Å": 0.34, "in_the_perfect_film_in_r²SCAN": {"C_Q_MHz": 18.3, "η": 0.44}, "C_Q_MHz": {"r²SCAN": 22.0, "LAK": 22.2, "HSE06": 22.5}, "η": {"r²SCAN": 0.82, "LAK": 0.81, "HSE06": 0.82}}], "other_atoms_within_4_Å": {"columns": "the atom (and its neighbours), its distance from the defect in Å, C_Q in MHz in the perfect film in r²SCAN, the same here in r²SCAN, LAK and HSE06, and η here in r²SCAN", "rows": ["In 8 (5 O and 1 H, was 5 O) 2.08 -153 -315 -312 -335 0.06", "O 93 (InGa2Zn) 2.51 2.50 -1.50 -1.37 -1.64 0.88", "O 100 (In2Ga, was InGaZn) 2.54 -4.47 5.41 5.10 5.60 0.45", "O 126 (Ga2Zn) 2.64 -4.80 4.64 4.36 4.79 0.84", "O 164 (GaZn2) 2.74 5.80 6.02 5.59 6.16 0.32", "O 163 (InGaZn) 2.85 4.87 5.11 4.73 5.30 0.54", "Zn 58 (4 O, was 5 O) 2.86 -14.2 -14.1 -14.4 -14.8 0.40", "O 138 (InGa2) 3.02 4.08 3.67 3.58 3.68 0.74", "O 148 (In2Ga) 3.03 5.89 6.22 5.79 6.48 0.11", "O 109 (Ga2Zn) 3.04 5.50 5.78 5.45 5.96 0.42", "Zn 56 (4 O) 3.44 -32.8 -32.6 -32.8 -34.1 0.71", "Zn 65 (4 O) 3.44 40.2 20.9 21.3 21.4 0.58", "Ga 51 (4 O) 3.48 16.3 17.9 18.0 18.6 0.92", "Ga 27 (5 O, was 4 O) 3.58 24.3 -16.0 -16.2 -16.6 0.94", "O 115 (InGa2Zn) 3.58 -3.69 4.03 3.92 4.08 0.61", "O 133 (GaZn3) 3.65 4.91 4.83 4.66 4.91 0.56", "In 5 (5 O) 3.82 -323 -255 -252 -270 0.69", "Ga 20 (4 O) 3.89 10.5 -10.6 -10.5 -11.1 0.79", "Ga 30 (4 O) 3.98 14.5 13.7 13.7 14.3 0.28"]}, "run_times": ["r²SCAN ground state, with core levels and field gradients, in VASP, 2 runs (171 to 172 atoms): 602 to 1,251 s each on 16 vCPUs (AMD EPYC, Intel Xeon).", "LAK ground state, with core levels and field gradients, in VASP (172 atoms): 999 s on 16 vCPUs (AMD EPYC).", "HSE06 ground state, with core levels and field gradients, in VASP (172 atoms): 2,901 s on 16 vCPUs (Intel Xeon)."]}